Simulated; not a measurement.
{"formula": "Sc4PdAu2Zn", "space_group": "R-3m", "property": "Bader charges", "method": {"name": "r²SCAN, with Bader's analysis of the density", "program": "our DFT code", "known_error": "In our tests on over 100 crystals, our DFT code's and VASP's mean charges of an element differed by 0.01 e in the median, and by about 0.3 e at most, in perchlorates, where our DFT code's match a calculation with all the electrons."}, "notes": ["A Bader charge is not an oxidation state: in a salt it's usually smaller, and in an alloy it also counts how the atoms share the space.", "Our own script averages the atoms' charges, and gives any maximum of the density on a bond between two like atoms of a non-metal or metalloid to those atoms.", "Electrons between the atoms, as in an electride, count as an atom's unless the density has a maximum there.", "The values leave out spin–orbit coupling."], "values": {"mean_charges_e": {"Sc": 1.6, "Pd": -1.61, "Au": -1.96, "Zn": -0.87}, "mean_basin_volumes_Å3": {"Sc": 11.2, "Pd": 25.8, "Au": 29.2, "Zn": 21.1}}, "structure": {"cell": {"a": 4.736, "c": 23.226}, "sites": [["Sc", "6c", 0, 0, 0.1223], ["Sc", "6c", 0, 0, 0.3731], ["Pd", "3a", 0, 0, 0], ["Au", "6c", 0, 0, 0.2443], ["Zn", "3b", 0, 0, 0.5]], "relaxed_in": "r²SCAN", "starting_structure": "a calculated one from the Alexandria database"}, "ground_state": {"method": "r²SCAN", "program": "our DFT code", "energy_above_hull_meV_per_atom": 6, "magnetic_order": "none"}, "run_times": {"this_property": ["Our DFT code, r²SCAN single point with Bader charges (8 atoms, 784 k-points): 24 s on 4 vCPUs (AMD EPYC)."]}}